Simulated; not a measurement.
{"formula": "ZrPdPtZn", "space_group": "I-4m2", "property": "relaxed structure and formation energy", "method": {"name": "r²SCAN", "program": "dft", "known_error": "On alloys and other crystals with few anions or none in our tests, it missed measured formation enthalpies by 0.05 eV per atom and volumes by 1.5% on average. Its competing phases and elements may have used any of our builds. Put on one zero, their energies agreed within 0.13 meV per atom in nine of ten, but about one magnetic run in fifty ended in another state."}, "notes": ["A learned potential took the relaxation's first steps, and DFT finished it. No distortion of lower symmetry was looked for, except any that an order of spins or orbitals brings, so the crystal may be unstable against one.", "The values with spin–orbit coupling rest on a further run, with no atom moved. All the others leave it out.", "The hull is built from a list of measured and predicted phases of these elements, in the same method. Most of those were relaxed by a learned potential and then loosely by DFT, which in a few left the potential's cell as it was.", "In our tests the cohesive energies of 22 transition metals missed by 0.4 eV per atom on average, and a compound carries its elements' errors in proportion.", "The states at the Fermi level are averaged over about 0.1 eV.", "Our list of phases has no other structure of this formula, so none was compared."], "structure": {"cell": {"a": 4.1, "c": 7.671}, "sites": [["Zr", "2a", 0, 0, 0], ["Pd", "2c", 0, 0.5, 0.25], ["Pt", "2d", 0, 0.5, 0.75], ["Zn", "2b", 0, 0, 0.5]], "relaxed_in": "r²SCAN", "before_relaxation": {"source": "a calculated one from the Alexandria database", "space_group": "I-4m2", "cell": {"a": 4.134, "c": 7.738}, "sites": [["Zr", "2a", 0, 0, 0], ["Pd", "2c", 0, 0.5, 0.25], ["Pt", "2d", 0, 0.5, 0.75], ["Zn", "2b", 0, 0, 0.5]]}}, "values": {"formation_energy_eV_per_atom": -0.834, "energy_above_hull_meV_per_atom": 68, "cohesive_energy_eV_per_atom": 5.07, "band_gap_eV": 0.0, "states_at_fermi_level_per_eV_per_atom": 0.28, "unenhanced_sommerfeld_coefficient_mJ_per_K2_per_mol_of_atoms": 0.66, "density_g_per_cm3": 11.8, "volume_Å3_per_atom": 16.12, "magnetic_order": "none", "formation_energy_with_spin_orbit_eV_per_atom": -0.824, "band_gap_with_spin_orbit_eV": 0.0, "states_at_fermi_level_with_spin_orbit_per_eV_per_atom": 0.27, "dimensions_of_bonding": 3, "is_polar": false, "nearest_neighbours_Å": {"Pd–Zn": 2.81, "Zr–Pd": 2.81, "Zr–Pt": 2.81}, "neighbours": {"Zr": "4 Pd at 2.81 Å, 4 Pt at 2.81 Å and 4 Zn at 2.90 Å [cuboctahedron]", "Pd": "4 Zr at 2.81 Å, 4 Zn at 2.81 Å and 4 Pt at 2.90 Å [cuboctahedron]", "Pt": "4 Zr at 2.81 Å, 4 Zn at 2.81 Å and 4 Pd at 2.90 Å [cuboctahedron]", "Zn": "4 Pd at 2.81 Å, 4 Pt at 2.81 Å and 4 Zr at 2.90 Å [cuboctahedron]"}, "lowest_mixture_of_other_formulas": [{"formula": "PdZn", "space_group": "P4/mmm", "share_of_atoms": 0.5, "formation_energy_eV_per_atom": -0.596, "structure_is_from": "the Materials Project"}, {"formula": "ZrPt", "space_group": "Cmcm", "share_of_atoms": 0.5, "formation_energy_eV_per_atom": -1.207, "structure_is_from": "the Materials Project"}], "energy_above_that_mixture_meV_per_atom": 68}, "notes_on_the_results": {"notes": ["The formation energy is relative to ω-Zr (lower in r²SCAN than its usual form), fcc Pd (ferromagnetic in r²SCAN, unlike the real metal; the moments lower that metal by about 10 meV per Pd atom), fcc Pt and hcp Zn.", "No lower state came from starting with parallel or opposed spins.", "Its electrons could fill whole bands, but these overlap the next by at least 1.16 eV."]}, "run_times": {"relaxation_and_ground_state": ["The learned potential PET-MAD, first guess at the structure, which DFT may not use (4 atoms): 10 s on 4 vCPUs (Intel Xeon).", "r²SCAN single point, 7 runs: from 8 s (4 atoms, 600 k-points, light settings) to 21 s (8 atoms, 300 k-points, spin-polarised, light settings) on 4 vCPUs (AMD EPYC), summing to 84 s.", "r²SCAN single point (8 atoms, 300 k-points, spin-polarised, light settings): 12 s on 16 vCPUs (AMD EPYC).", "r²SCAN relaxation (4 atoms, 600 k-points, 6 steps): 17 s on 4 vCPUs (AMD EPYC).", "r²SCAN relaxation (4 atoms, 3,456 k-points, 6 steps): 18 s on 16 vCPUs (AMD EPYC).", "r²SCAN single point with band energies (4 atoms, 800 k-points, bands at 301 k-points): 24 s on 4 vCPUs (AMD EPYC).", "r²SCAN single point with density of states (4 atoms, 2,000 k-points): 24 s on 4 vCPUs (AMD EPYC).", "r²SCAN+SOC single point with density of states (4 atoms, 2,000 k-points): 10 s on 16 vCPUs (AMD EPYC).", "Together these used 21 vCPU-minutes."]}}